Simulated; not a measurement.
{"formula": "BaFeSi4O10", "space_group": "P4/ncc", "property": "magnetic ordering temperature, exchange couplings and magnons", "method": {"name": "r²SCAN+U (U = 2.5 eV on Fe) fit to collinear orders' energies, with a classical Monte Carlo", "program": "The DFT code and UppASD 6.0.2", "known_error": "On oxides and fluorides with a U it was mostly too low, and came within a quarter of the measured ordering temperature for 7 of 9 in our first test but only 1 of 11 in a second, where it gave 0.1 to 2 times the measured one, and it was far too high for a ferromagnetic iodide."}, "notes": ["These values belong to the calculated collinear order, which may well not be the real one, and another order would have others.", "The couplings are from the energies of collinear orders, with the relaxed crystal held. 11 runs were made, in cells of up to 128 atoms. The k-meshes have 6 to 18 points.", "The model leaves out anisotropy, which can hold a collinear order against a small gain.", "The Curie–Weiss temperature is much rougher than an ordering temperature, and can have the wrong sign where couplings compete.", "A coupling's neighbours are the number of such pairs that an atom of its first site has, on average.", "With the same couplings, quantum spins S would have mean-field and Curie–Weiss temperatures (S + 1)/S times as large as these classical ones.", "With a U the couplings and magnons may still be too strong. Classical spins order too low, which can hide that in the temperature.", "The remaining notes are on the crystal's structure and ground state.", "In our tests on oxides, the gap in r²SCAN with a U missed measured ones by 0.5 eV on average, and was about as often too wide as too narrow.", "r²SCAN+U can choose the wrong magnetic order, or give one to a crystal that really has none."], "caution": "Some of these results are doubtful; see the notes after them.", "values": {"curie_temperature_K": null, "mean_field_temperature_K": null, "curie_weiss_temperature_K": 0.028, "model_keeps_the_order": false, "magnon_bandwidth_meV": null, "mean_spins_with_what_they_induce_μB": {"Fe": 4.0}, "chief_couplings": [{"pair": "Fe–Fe", "distance_Å": 6.12, "neighbours": 4, "J_meV": 0.03}, {"pair": "Fe–Fe", "distance_Å": 7.38, "neighbours": 4, "J_meV": -0.01}, {"pair": "Fe–Fe", "distance_Å": 7.55, "neighbours": 4, "J_meV": -0.01}, {"pair": "Fe–Fe", "distance_Å": 8.09, "neighbours": 2, "J_meV": 0.0}]}, "structure": {"origin_choice": 2, "cell": {"a": 7.553, "c": 16.181}, "sites": [["Ba", "4b", 0.75, 0.25, 0], ["Fe", "4c", 0.25, 0.25, 0.0926], ["Si", "16g", 0.0174, 0.0666, 0.3456], ["O", "8f", 0.529, 0.471, 0.25], ["O", "16g", 0.0035, 0.2204, 0.863], ["O", "16g", 0.0236, 0.1134, 0.0902]], "relaxed_in": "r²SCAN+U (U = 2.5 eV on Fe)", "starting_structure": "a measured one from the Crystallography Open Database"}, "ground_state": {"method": "r²SCAN+U", "program": "dft", "energy_above_hull_meV_per_atom": 0, "magnetic_order": "ferromagnetic", "kind_of_order_is_decided_in_this_method": false}, "notes_on_the_results": {"notes": ["They are fitted to E = −Σ J e·e over pairs of unit vectors, so a positive J favours parallel spins. There are 4 couplings, out to 8.1 Å, which take in those of longer bonds. The fit misses the energies by 0.00 meV per spin, where those energies span 0.17 meV per spin. One of the orders lies 0.06 meV per spin below the calculated order.", "All of one atom's couplings add up to: Fe +0.01 meV.", "Cooled in UppASD, the model ends in another collinear order, 0.07 meV per spin below this order. That gain is 94.7% of the cooled state's energy. In that state the Fe–Fe pairs at 7.38 Å that are parallel in this order have a mean cosine of −1.00, and the Fe–Fe pairs at 8.09 Å that are parallel in this order have a mean cosine of −1.00.", "In a classical Monte Carlo (UppASD) the cooled state orders at 0.37 K, against 0.53 K in mean field. Since that state isn't the collinear order that was calculated, neither of its temperatures is given as a value.", "The remaining notes are on the crystal's structure and ground state.", "The magnetic order is undecided, since the lowest states are too close to rank with confidence.", "The gap depends on the order: in r²SCAN+U and on the same k-points, another state, with opposed spins and no net moment, has a gap that is 0.17 eV wider."]}, "run_times": {"this_property": ["r²SCAN+U single point, 11 runs (spin-polarised): from 19 s (64 atoms, 18 k-points) to 69 s (128 atoms, 8 k-points) on 16 vCPUs (AMD EPYC), summing to 8.2 min.", "UppASD, classical Heisenberg Monte Carlo temperature scan with the model's ground state (4 spins and 28 couplings per cell, supercells of some thousands of spins): 23 s on 16 vCPUs (AMD EPYC).", "Together these used 2.3 vCPU-hours."]}}